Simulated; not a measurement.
{"formula": "Sr4OI6", "space_group": "P6_3mc", "property": "second-order optical susceptibility", "method": {"name": "r²SCAN perturbation theory to third order, for the electrons at low frequency with the ions held, on the structure from r²SCAN+rVV10", "program": "The DFT code, with our own scripts for the figures over directions", "known_error": "In our tests on 17 crystals with gaps over 1.5 eV in r²SCAN, a main entry was typically 15% from the one measured with infrared light and at worst 3 times it, in NaNO₂, and small entries were far rougher."}, "notes": ["The response has local fields but no excitons, and keeps r²SCAN's own gap, which is about 4.5 eV on its k-mesh, though a mesh can miss the band edges.", "d is half of χ⁽²⁾, in Voigt's notation with x along a and z along c. Symmetry, and Kleinman's at low frequency, gives the entries that aren't listed, and all change sign in the inverted crystal.", "A powder's d is Kurtz and Perry's root mean square over orientations, which ignores phase matching. The largest d is a size, without its sign.", "Miller's ratio is the powder's d over the cube of the mean linear susceptibility.", "The values leave out spin–orbit coupling.", "The remaining notes are on the crystal's structure and ground state.", "The gap of a halide in r²SCAN+rVV10 is typically 25 to 35% too narrow, by our tests.", "With spin–orbit coupling a gap in r²SCAN+rVV10 is usually too narrow, so it needn't be nearer the real one than the gap without."], "caution": "The crystal's structure or ground state is in some doubt; see the notes after the results.", "values": {"powder_d_pm_per_V": 1.01, "largest_d_with_pump_and_harmonic_polarised_alike_pm_per_V": 1.1, "light_polarised_for_that_d": "at θ = 60° from z, at any φ", "d_pm_per_V": {"d31": 1.08, "d33": -0.9}, "refractive_indices_for_light_polarised": {"across c": 1.979, "along c": 1.98}, "miller_ratio_pm_per_V": 0.041}, "structure": {"cell": {"a": 10.465, "c": 8.068}, "sites": [["Sr", "2b", "1/3", "2/3", 0], ["Sr", "6c", 0.2061, 0.7939, 0.3881], ["O", "2b", "1/3", "2/3", 0.2952], ["I", "6c", 0.1342, 0.8658, 0.01], ["I", "6c", 0.4649, 0.5351, 0.6948]], "relaxed_in": "r²SCAN+rVV10", "starting_structure": "a measured one from the Crystallography Open Database"}, "ground_state": {"method": "r²SCAN+rVV10", "program": "dft", "energy_above_hull_meV_per_atom": 0, "magnetic_order": "none"}, "notes_on_the_results": {"notes": ["The remaining notes are on the crystal's structure and ground state.", "The ground state's band edges weren't searched for again with spin–orbit coupling, so its gap with that may be too wide."]}, "run_times": {"this_property": ["r²SCAN DFPT Raman tensors and χ⁽²⁾ with their ground state (22 atoms, 2×2×2 k-mesh, 36-point k-mesh for the density and further k-points of its own for the field's response): 4.4 min on 16 vCPUs (AMD EPYC)."]}}